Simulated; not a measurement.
{"formula": "Rb3(O2)F2", "space_group": "Immm", "property": "magnetic ground state among collinear orders", "method": {"name": "r²SCAN", "program": "dft", "known_error": "On insulators without a U in our tests, it told rightly whether a magnet has a net moment or is an antiferromagnet in 124 of 135, missed measured ordered moments by 0.4 μB on average, and gave an order to 9 of 22 that really have none. Its competing phases and elements may have used any of our builds. Put on one zero, their energies agreed within 0.13 meV per atom in nine of ten, but about one magnetic run in fifty ended in another state."}, "notes": ["The moments are spins alone, and a site's is that within a sphere whose radius is about 0.4 of its atom's shortest bond.", "Where the moments lie on non-metals, the gap in r²SCAN can be far narrower than a hybrid functional's."], "caution": "Some of these results are doubtful; see the notes after them.", "structure": {"cell": {"a": 4.231, "b": 5.624, "c": 12.799}, "sites": [["Rb", "2a", 0, 0, 0], ["Rb", "4i", 0, 0, 0.3037], ["O", "4j", 0.5, 0, 0.4481], ["F", "4j", 0.5, 0, 0.1628]], "relaxed_in": "r²SCAN", "starting_structure": "a calculated one from the Alexandria database"}, "values": {"magnetic_order": "ferromagnetic", "kind_of_order_is_decided_in_this_method": false, "net_moment_μB_per_formula_unit": 1.0, "magnetisation_T": 0.077, "site_moments_μB": {"O": 0.32}, "list_of_orders": [{"order": "spins opposed in all of the O–O pairs at 4.23 Å, all at 5.62 Å and half at 6.17 Å", "energy_meV_per_magnetic_atom": -0.1}, {"order": "spins opposed in all of the O–O pairs at 4.23 Å, none at 5.62 Å and half at 6.17 Å", "energy_meV_per_magnetic_atom": -0.1}, {"order": "spins opposed in none of the O–O pairs at 4.23 Å, all at 5.62 Å and half at 6.17 Å", "energy_meV_per_magnetic_atom": 0.0}, {"order": "parallel spins", "energy_meV_per_magnetic_atom": 0}]}, "ground_state": {"method": "r²SCAN", "program": "dft", "energy_above_hull_meV_per_atom": 23}, "notes_on_the_results": {"notes": ["By their coarse meshes of k-points, the list's energies can be several meV off.", "The lowest orders that were compared lie within 1 meV per magnetic atom of each other, so in this method the crystal would order only below about 10 K, if at all, unless other pairs of spins couple more strongly.", "The magnetic order is undecided, since the lowest states are too close to rank with confidence. One of them has opposed spins and no net moment, and the values are for another.", "No state is clearly lower than this one, of those found from six collinear starts. The list's distances and energies, per O, are from rougher runs with fewer k-points, on the structure relaxed from parallel spins. With the full k-points, and relaxed only where that promised a gain, the best other state lies 0.1 meV per O lower. That is so slight that parallel spins are shown by convention. The gap depends on the order: in r²SCAN and on the same k-points, another state, with opposed spins and no net moment, has a gap that is 0.09 eV wider. The list leaves out further states, from 0.0 up."]}}